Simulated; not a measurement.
{"formula": "Ag2PbGeF8", "space_group": "P2/m", "property": "relaxed structure and formation energy", "method": {"name": "r²SCAN", "program": "dft", "known_error": "On oxides and halides in our tests, it missed measured formation enthalpies by 0.07 eV per atom and volumes by 1% on average. Its competing phases and elements may have used any of our builds. Put on one zero, their energies agreed within 0.13 meV per atom in nine of ten, but about one magnetic run in fifty ended in another state."}, "notes": ["The values with spin–orbit coupling rest on a further run, with no atom moved. All the others leave it out. In our tests on four compounds of Pb, formation energies lay 0.12 eV per atom below measured enthalpies on average without the coupling, and 0.03 below with it.", "The hull is built from a list of measured and predicted phases of these elements, in the same method. Most of those were relaxed by a learned potential and then loosely by DFT, which in a few left the potential's cell as it was.", "In our tests the cohesive energies of 22 transition metals missed by 0.4 eV per atom on average, and a compound carries its elements' errors in proportion.", "Without spin–orbit coupling, which lowers free atoms of Tl, Pb, Bi and Po, the cohesive energy is too high.", "A label such as F1 counts that element's sites, in the structure's order.", "The formation energy is relative to fcc Ag, fcc Pb, diamond Ge and F₂ molecules.", "Our list of phases has no other structure of this formula, so none was compared.", "r²SCAN puts Cu's and Ag's filled d levels too high, so such a compound's gap is typically 1 to 2 eV too narrow, and can close.", "With spin–orbit coupling a gap in r²SCAN is usually too narrow, so it needn't be nearer the real one than the gap without."], "structure": {"cell": {"a": 4.388, "b": 7.346, "c": 5.525, "beta": 98.11}, "sites": [["Ag", "2i", 0, 0.2559, 0], ["Pb", "1g", 0.5, 0, 0.5], ["Ge", "1h", 0.5, 0.5, 0.5], ["F", "2m", -0.0193, 0, 0.2557], ["F", "2n", 0.1425, 0.5, 0.2999], ["F", "4o", 0.3795, 0.3185, 0.6897]], "relaxed_in": "r²SCAN", "before_relaxation": {"source": "a calculated one from the Alexandria database", "space_group": "P2/m", "cell": {"a": 4.569, "b": 7.372, "c": 5.711, "beta": 96.02}, "sites": [["Ag", "2i", 0, 0.2568, 0], ["Pb", "1g", 0.5, 0, 0.5], ["Ge", "1h", 0.5, 0.5, 0.5], ["F", "2m", 0.0288, 0, 0.257], ["F", "2n", 0.1641, 0.5, 0.2979], ["F", "4o", 0.3657, 0.3161, 0.6821]]}}, "values": {"formation_energy_eV_per_atom": -2.129, "energy_above_hull_meV_per_atom": 51, "cohesive_energy_eV_per_atom": 3.75, "band_gap_eV": 2.38, "gap_is_direct": false, "least_direct_gap_eV": 2.46, "density_g_per_cm3": 6.1, "volume_Å3_per_atom": 14.69, "magnetic_order": "none", "formation_energy_with_spin_orbit_eV_per_atom": -2.095, "band_gap_with_spin_orbit_eV": 2.14, "least_direct_gap_with_spin_orbit_eV": 2.22, "dimensions_of_bonding": 3, "is_polar": false, "nearest_neighbours_Å": {"Ge–F": 1.79, "Ag–F": 2.36, "Pb–F": 2.48}, "neighbours": {"Ag": "6 F (2 at 2.36, 2 at 2.46 and 2 at 2.59 Å) [2 more F at 3.04 Å]", "Pb": "8 F (2 at 2.48, 4 at 2.65 and 2 at 2.66 Å)", "Ge": "6 F (2 at 1.79 and 4 at 1.82 Å) [GeF₆ octahedron, angles 86 to 94°]", "F1": "2 Ag at 2.36 Å and 2 Pb at 2.48 and 2.66 Å", "F2": "1 Ge at 1.79 Å and 2 Ag at 2.46 Å", "F3": "1 Ge at 1.82 Å, 1 Ag at 2.59 Å and 1 Pb at 2.65 Å"}, "shortest_distances_of_other_pairs_Å": {"Ag–Ag": 3.59, "Pb–Ge": 3.67, "Ag–Ge": 3.73, "Ag–Pb": 3.78}, "lowest_mixture_of_other_formulas": [{"formula": "Ag2GeF6", "space_group": "P2_1/c", "share_of_atoms": 0.75, "formation_energy_eV_per_atom": -2.054, "structure_is_from": "Alexandria"}, {"formula": "PbF2", "space_group": "Fm-3m", "share_of_atoms": 0.25, "formation_energy_eV_per_atom": -2.557, "structure_is_from": "the Materials Project"}], "energy_above_that_mixture_meV_per_atom": 51}, "notes_on_the_results": {"notes": ["DFT reaches this structure both by itself and after a learned potential has taken the relaxation's first steps. No distortion of lower symmetry was looked for, except any that an order of spins or orbitals brings, so the crystal may be unstable against one.", "Through its 6 F, Ag shares edges with 2 Ag and 2 Pb, and corners with 2 Pb and 4 Ge. Through its 8 F, Pb shares edges with 4 Ag, 2 Pb and 2 Ge, and corners with 4 Ag. Through its 6 F, Ge shares edges with 2 Pb, and corners with 8 Ag.", "No moments survive from a start with parallel spins.", "The band gap is indirect, from Γ to the zone-boundary point k = (0, 0, 0.5). The least direct gap lies at the zone-boundary point k = (0, 0, 0.5). Here k is in the reciprocal axes of the conventional cell."]}, "run_times": {"relaxation_and_ground_state": ["The learned potential PET-MAD, first guess at the structure, which DFT may not use (12 atoms): 18 s on 4 vCPUs (AMD EPYC).", "r²SCAN single point, 3 runs (12 atoms): from 5 s (36 k-points) to 32 s (48 k-points, spin-polarised) on 4 vCPUs (Intel Xeon), summing to 48 s.", "r²SCAN relaxation, 3 runs (12 atoms): from 15 s (36 k-points, 6 steps) to 19 s (48 k-points, 6 steps) on 4 vCPUs (Intel Xeon), summing to 51 s.", "r²SCAN relaxation (12 atoms, 224 k-points, 2 steps): 13 s on 16 vCPUs (Intel Xeon).", "r²SCAN single point with band energies (12 atoms, 48 k-points, bands at 126 k-points): 9 s on 16 vCPUs (Intel Xeon).", "r²SCAN single point with band energies (12 atoms, 48 k-points, bands at 21 k-points): 11 s on 4 vCPUs (Intel Xeon).", "r²SCAN+SOC single point with band energies, 2 runs (12 atoms, 36 k-points): 5 s (with a search for the band edges over many further k-points) and 7 s (bands at 14 k-points) on 16 vCPUs.", "Together these used 18 vCPU-minutes."]}}